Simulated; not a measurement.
{"formula": "Rb2TlNpO6", "space_group": "I4/mmm", "property": "Bader charges", "method": {"name": "r²SCAN, with Bader's analysis of the density", "program": "our DFT code", "known_error": "In our tests on over 100 crystals, our DFT code's and VASP's mean charges of an element differed by 0.01 e in the median, and by about 0.3 e at most, in perchlorates, where our DFT code's match a calculation with all the electrons."}, "notes": ["Sites are numbered by element in the order of the structure's list, and are given only where an element's atoms differ by 0.05 e or more.", "A Bader charge is not an oxidation state: in a salt it's usually smaller, and in an alloy it also counts how the atoms share the space.", "Our own script averages the atoms' charges, and gives any maximum of the density on a bond between two like atoms of a non-metal or metalloid to those atoms.", "The values leave out spin–orbit coupling.", "The remaining notes are on the crystal's structure and ground state.", "Where empty 5f levels set the gap, that in r²SCAN can be far narrower than a hybrid functional's, and we haven't tested it against measurement.", "With spin–orbit coupling a gap in r²SCAN is usually too narrow, so it needn't be nearer the real one than the gap without."], "structure": {"cell": {"a": 6.267, "c": 8.446}, "sites": [["Rb", "4d", 0, 0.5, 0.25], ["Tl", "2a", 0, 0, 0], ["Np", "2b", 0, 0, 0.5], ["O", "4e", 0, 0, 0.2386], ["O", "8h", 0.2827, 0.2827, 0]], "relaxed_in": "r²SCAN", "starting_structure": "a calculated one from the Alexandria database"}, "values": {"mean_charges_e": {"Rb": 0.87, "Tl": 1.61, "Np": 2.92, "O": -1.04}, "charges_of_unlike_sites_e": {"O1": -1.1, "O2": -1.01}, "mean_basin_volumes_Å3": {"Rb": 23.3, "Tl": 17.0, "Np": 13.1, "O": 14.9}}, "ground_state": {"method": "r²SCAN", "program": "our DFT code", "energy_above_hull_meV_per_atom": 40, "magnetic_order": "none"}, "run_times": {"this_property": ["Our DFT code, r²SCAN single point with Bader charges (10 atoms, 6×6×6 k-mesh): 8 s on 4 vCPUs (AMD EPYC)."]}}